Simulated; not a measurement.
{"formula": "BaBiGaO4", "space_group": "P2_1/m", "property": "large polarons", "method": {"name": "r²SCAN, by Fröhlich's model and Feynman's solution of it, from the band masses, the Born charges and the vibrations at Γ", "program": "dft", "known_error": "In our tests on six simple semiconductors and halides, the electrons' coupling lay within 20% of the value that follows from measurements in five (listed by Devreese, arXiv:cond-mat/0004497) and was half of it in CuCl (whose measured phonon we took from memory), and holes, edges of d or f bands and compounds of Pb, Bi or Po weren't tested."}, "notes": ["Spin–orbit coupling is left out. Where an edge is made of the levels of Bi, other than s levels, it can change that carrier's mass severalfold, and the other values change with the mass.", "Masses are in electron masses, at the polar phonons' energy from each band edge, and α is the Fröhlich coupling. The model leaves out short-range forces, which can trap a carrier whatever its α.", "Here k is in the reciprocal vectors of the cell that is given.", "The remaining notes are on the crystal's structure and ground state.", "With spin–orbit coupling a gap in r²SCAN is usually too narrow, so it needn't be nearer the real one than the gap without."], "values": {"electron_frohlich_coupling": 4.4, "electron_polaron_binding_meV": 186, "electron_polaron_mass_m_e": null, "hole_frohlich_coupling": 12.4, "hole_polaron_binding_meV": null, "hole_polaron_mass_m_e": null, "mean_longitudinal_polar_phonon_meV": 39}, "structure": {"cell": {"a": 6.38, "b": 5.848, "c": 7.489, "beta": 115.08}, "sites": [["Ba", "2e", 0.2052, 0.25, 0.4677], ["Bi", "2e", 0.3069, 0.25, 0.0352], ["Ga", "2e", 0.78, 0.25, 0.7963], ["O", "2e", 0.9565, 0.25, 0.6596], ["O", "2e", 0.9906, 0.25, 0.061], ["O", "4f", 0.4229, 0.5044, 0.2578]], "relaxed_in": "r²SCAN", "starting_structure": "a calculated one from the Alexandria database"}, "ground_state": {"method": "r²SCAN", "program": "dft", "energy_above_hull_meV_per_atom": 70, "magnetic_order": "none"}, "notes_on_the_results": {"notes": ["ε∞ is 3.68 and ε₀ is 14.2, and 1/ε∞ − 1/ε₀, as a mean over directions, is 0.197. The longitudinal polar modes that screen most lie between 18 and 86 meV. One mean stands for them only roughly.", "Electrons, at a point near k = (0.5, 0.36, −0.47): the conductivity mass is 1.0, and α uses ⟨√m⟩² = 1.3. Summed over the polar modes, α is 4.40, and with a mean phonon of 40 meV the length √(ħ/2mω) is 8.7 Å. The polaron is bound by 186 meV, and its mass is 4.7. With the band's anisotropy, the coupling adds to the polaron's mass, to first order, as α = 5.80 would in a round band. By direction and band, the masses run from about 0.51 to 16 or more, so one mass stands for them only roughly. The polaron's mass counts as no value, since at so strong a coupling it rises steeply with any error in α, and the carrier may trap itself.", "Holes, at a point near k = (0.3, 0, −0.26): the conductivity mass is 10, and α uses ⟨√m⟩² = 9.9. Summed over the polar modes, α is 12.43, and with a mean phonon of 39 meV the length √(ħ/2mω) is 3.1 Å. The polaron is bound by 754 meV, and its mass is 4100. With the band's anisotropy, the coupling adds to the polaron's mass, to first order, as α = 14.11 would in a round band. By direction and band, the masses run from about 4.7 to 29 or more, so one mass stands for them only roughly. The polaron's binding and mass count as no value, since so strongly coupled a carrier may well trap itself and hop, which a large polaron's model doesn't describe. The conductivity mass and the polaron's mass are unsure, since they depend on how the band is interpolated and averaged between the calculated directions.", "Each band within 0.12 eV of an edge is calculated out to 0.4 Å⁻¹ from it, and interpolated smoothly between the calculated directions. The conductivity mass is from the carriers' mean squared speed in those bands, by Boltzmann's weights. Their kT is set to two fifths of the phonons' energy, so that a parabolic band's current would be carried at that energy.", "For the coupling and the range of masses, a band is taken as a parabola in each direction, which understates α and the polaron's mass where it flattens further out. Where it doesn't reach the phonons' energy, the parabola is fitted where it comes nearest to that, and is rough. In the coupling, a split-off band counts by its Boltzmann factor at 300 K, or is left out if it's over 0.04 eV away and flat in some direction. A polaron's mass is the conductivity mass times the factor that Feynman's whole solution gives for the ellipsoid that best fits its band.", "The remaining notes are on the crystal's structure and ground state.", "Without spin–orbit coupling, a wide gap in r²SCAN of an oxide of Bi is typically within about 10% of the measured edge of absorption."]}, "run_times": {"this_property": ["r²SCAN DFPT Γ-point phonons, permittivity and Born charges with their ground state (14 atoms, 36 k-points, further k-points of its own for the field's response): 78 s on 16 vCPUs (Intel Xeon).", "r²SCAN single point with band energies, 2 runs (14 atoms, 36 k-points): 11 s (bands at 197 k-points) and 21 s (bands at 393 k-points) on 16 vCPUs (Intel Xeon).", "r²SCAN single point with band energies, 2 runs (14 atoms, 36 k-points, bands at 1 k-point): 10 to 12 s each on 4 vCPUs (Intel Xeon).", "Together these used 31 vCPU-minutes."]}}